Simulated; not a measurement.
{"formula": "K2(HCO3)F·H2O", "space_group": "P2_1/m", "property": "Seebeck coefficient against doping and temperature", "of": {"carriers": "electrons"}, "method": {"name": "Boltzmann equation at a constant relaxation time, on HSE06's bands with spin–orbit coupling, as our own script fitted them to its levels and r²SCAN's", "program": "The DFT code and BoltzTraP2 26.3.1", "known_error": "In our only tests with gaps over 1 eV in r²SCAN, on three oxides and TiCoSb, whose gaps reach 2.2 eV, it fell short of all 14 measured coefficients, typically by a third."}, "notes": ["BoltzTraP2 interpolated the bands from 110 k-points that symmetry leaves distinct, and misses further points near the edges by about 1 meV.", "Each mass is that of one parabolic band with as many electrons and the same conductivity or Seebeck coefficient.", "The values without an axis are for grains of all orientations side by side. In so low a symmetry the axes are the conductivity's principal ones, which are found anew at each doping and temperature.", "While one sign of carrier conducts, the coefficient depends on how the relaxation time changes with energy, and not on its length. The second set of values has scattering in proportion to the density of states, which in doped crystals missed measurements by more, nearly always falling short, and sometimes had the wrong sign.", "The highest power factor is sought among the dopings of 10¹⁷ to 10²¹ per cm³ that give the coefficient the carriers' own sign, and leave the Fermi level within 0.5 eV of the gap.", "Doping only moves the Fermi level in the static crystal's bands, which is crude at 10²¹ per cm³. Phonon drag and polarons are left out, and whether the crystal can be so doped or so heated isn't calculated.", "The remaining notes are on the crystal's structure and ground state.", "The gap in r²SCAN is typically 20 to 30% too narrow, by our tests."], "caution": "Some of these results are doubtful; see the notes after them.", "values": {"net_doping_per_cm3": [1e+18, 1e+19, 1e+20, 1e+21], "seebeck_coefficient_microvolt_per_K": {"300 K": [-428, -235, -81, null], "600 K": [-518, -322, -143, null], "900 K": [-572, -375, -187, null]}, "seebeck_coefficient_with_scattering_by_density_of_states_microvolt_per_K": {"300 K": [-379, -191, -55, null], "600 K": [-470, -276, -106, null], "900 K": [-524, -327, -145, null]}, "seebeck_coefficient_by_axis_microvolt_per_K": {"best conducting": {"300 K": [-428, -235, -81, null], "600 K": [-518, -322, -143, null], "900 K": [-572, -375, -188, null]}, "second": {"300 K": [-428, -235, -82, null], "600 K": [-518, -321, -143, null], "900 K": [-572, -375, -187, null]}, "third": {"300 K": [-428, -235, -81, null], "600 K": [-519, -322, -142, null], "900 K": [-571, -374, -187, null]}}, "conductivity_over_relaxation_time_1e18_per_ohm_m_s": {"300 K": [0.046, 0.46, 4.5, null], "600 K": [0.045, 0.45, 4.5, null], "900 K": [0.045, 0.45, 4.4, null]}, "conductivity_over_relaxation_time_by_axis_1e18_per_ohm_m_s": {"best conducting": {"300 K": [0.049, 0.49, 4.8, null], "600 K": [0.048, 0.48, 4.8, null], "900 K": [0.048, 0.48, 4.7, null]}, "second": {"300 K": [0.045, 0.45, 4.4, null], "600 K": [0.044, 0.44, 4.3, null], "900 K": [0.043, 0.43, 4.3, null]}, "third": {"300 K": [0.045, 0.45, 4.4, null], "600 K": [0.044, 0.44, 4.3, null], "900 K": [0.043, 0.43, 4.2, null]}}, "fermi_level_above_the_conduction_band_bottom_eV": {"300 K": [-0.06, 0.0, 0.12, null], "600 K": [-0.18, -0.06, 0.11, null], "900 K": [-0.32, -0.14, 0.08, null]}, "conductivity_mass_in_electron_masses": {"300 K": [0.61, 0.61, 0.62, null], "600 K": [0.62, 0.62, 0.63, null], "900 K": [0.63, 0.63, 0.64, null]}, "seebeck_mass_in_electron_masses": {"300 K": [0.6, 0.6, 0.61, null], "600 K": [0.61, 0.61, 0.61, null], "900 K": [0.61, 0.61, 0.62, null]}, "highest_power_factor_over_relaxation_time_1e10_W_per_m_K2_s": {"300 K": 3.2, "600 K": 9.1, "900 K": 17}, "doping_at_that_power_factor_per_cm3": {"300 K": 4e+19, "600 K": 1e+20, "900 K": 2e+20}, "seebeck_coefficient_at_that_power_factor_microvolt_per_K": {"300 K": -128, "600 K": -130, "900 K": -129}, "gap_of_these_bands_eV": 6.82}, "structure": {"cell": {"a": 5.431, "b": 7.152, "c": 7.443, "beta": 105.36}, "sites": [["K", "4f", 0.2048, 0.0033, 0.2657], ["H", "2e", 0.2881, 0.25, 0.8562], ["H", "2e", 0.291, 0.25, 0.6465], ["H", "2e", 0.6881, 0.25, 0.3901], ["C", "2e", 0.6902, 0.25, 0.1292], ["O", "2e", 0.1764, 0.25, 0.7279], ["O", "2e", 0.4503, 0.25, 0.0876], ["O", "2e", 0.8166, 0.25, 0.3141], ["O", "2e", 0.8313, 0.25, 0.0203], ["F", "2e", 0.5022, 0.25, 0.5103]], "relaxed_in": "r²SCAN", "starting_structure": "a measured one from the Crystallography Open Database"}, "ground_state": {"method": "r²SCAN", "program": "dft", "energy_above_hull_meV_per_atom": 0, "magnetic_order": "none"}, "notes_on_the_results": {"notes": ["The bands are r²SCAN's, corrected by a fit to HSE06's own levels at 39 k-points. Near the edges the fit misses a point that is left out of it by about 1 meV, on average.", "The bands have a gap of 6.82 eV, against a gap of 5.58 eV in r²SCAN with spin–orbit coupling.", "Within 0.3 eV of their bottom, the conduction bands have minima at Γ (one valley).", "A null Seebeck coefficient at one doping is where the Fermi level would lie over 0.5 eV beyond the gap, which wasn't calculated."]}, "run_times": {"this_property": ["r²SCAN+SOC single point with band energies, 4 runs (22 atoms, 36 k-points): from 15 s (bands at 18 k-points) to 25 s (bands at 78 k-points) on 16 vCPUs, summing to 78 s.", "Gaussian-process model of a hybrid's correction to the bands, 3 runs: 1 to 2 s each on 4 vCPUs (AMD EPYC), summing to 4 s.", "HSE06+SOC single point with band energies, 2 runs (22 atoms, 20 k-points, light settings): 83 s (bands at 12 k-points) and 2.7 min (bands at 18 k-points) on 16 vCPUs (Intel Xeon).", "BoltzTraP2, band interpolation and Boltzmann transport (22 atoms, 10 bands, 110 irreducible k-points): 5 s on 4 vCPUs (AMD EPYC).", "BoltzTraP2, band interpolation and search for valleys (22 atoms, 10 bands, 110 irreducible k-points): 3 s on 4 vCPUs (AMD EPYC).", "Together these used 87 vCPU-minutes."]}}